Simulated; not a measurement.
{"formula": "Au2ZnSb", "space_group": "C2/m", "property": "optical response and colour of a metal", "method": {"name": "r²SCAN", "program": "dft", "known_error": "In our tests on 21 metals, its reflectance near 633 nm missed the measured one by 4 percentage points in the median, but by 19 to 28 in copper, TiN and AuAl₂, and in an earlier test by 38 in VN."}, "notes": ["The spectrum is that of independent particles, without local fields or spin–orbit coupling. The free electrons' damping isn't calculated, but taken as 0.1 eV. The transitions between bands are smeared by 0.1 eV, and their lifetimes, which would smooth peaks and dips, are left out.", "A reflectance is a flat surface's at normal incidence, and the colour is that of its mirror reflection in daylight. They and ε are means over polarisations. The film is free-standing and has that mean ε, and the sunlight is AM1.5G. The sphere is far smaller than the wavelength, and a value for a range is a mean over photon energy.", "r²SCAN puts the filled d bands of Au too high, so any transitions from them begin too low, in a true metal by some tenths of an eV.", "The lowest plasmon is taken as the first energy at which ε₁ rises through zero with an ε₂ under 2, or under 5 if that zero is sharp. The strongest peak of energy loss can lie far higher. Over 8 eV ε₁ often grazes zero, so the plasmon can be many eV wide, and another zero could have counted. Its energy hasn't been tested against measurement."], "values": {"unscreened_plasma_energy_of_free_electrons_eV": 7.59, "least_unscreened_plasma_energy_over_polarisations_eV": 6.7, "polarisation_of_plasmon_and_onset": "in the direction in which the crystal conducts best", "lowest_plasmon_eV": 10.24, "interband_onset_eV": null, "reflectance_percent": {"450 nm": 72, "550 nm": 77, "633 nm": 78, "650 nm": 79}, "permittivity_at_633_nm": {"ε1": -23, "ε2": 19}, "interband_ε2": {"0.5 eV": 75, "0.75 eV": 74, "1 eV": 56, "1.25 eV": 37, "1.5 eV": 28, "2 eV": 17, "3 eV": 8.5, "5 eV": 5.3}, "plasmonic_quality_−ε1/ε2_at_633_nm": 1.2, "colour_CIELAB": {"L*": 90, "a*": 0, "b*": 4, "C*": 4}, "sunlight_absorbed_by_an_opaque_piece_percent": 21, "daylight_through_a_10_nm_film_percent": 21, "width_of_hyperbolic_range_eV": 0.0, "absorption_of_a_small_sphere_in_water_um2_per_um3": {"400 to 700 nm": 12, "700 to 1350 nm": 2.2}, "mean_interband_ε2_from_800_to_2500_nm": 54}, "structure": {"cell": {"a": 8.011, "b": 3.326, "c": 6.067, "beta": 102.37}, "sites": [["Au", "4i", 0.2611, 0, 0.7935], ["Zn", "2a", 0, 0, 0], ["Sb", "2d", 0, 0.5, 0.5]], "relaxed_in": "r²SCAN", "starting_structure": "a calculated one from the Alexandria database"}, "ground_state": {"method": "r²SCAN", "program": "dft", "energy_above_hull_meV_per_atom": 109, "magnetic_order": "none"}, "notes_on_the_results": {"notes": ["The free electrons' plasma energy is 7.59 eV (8.1 along b, 7.9 at 30° from c and 6.7 at 43° from a). The plasmon is given for light polarised in the direction in which the crystal conducts best. With the transitions between bands, the lowest plasmon lies at 10.24 eV, where that polarisation's ε₁ rises through zero and ε₂, with the free electrons' part, is 1.7.", "For light polarised in the direction in which the crystal conducts best, the ε₂ of the transitions between bands is already over 1 at 0.3 eV, the lowest energy that is looked at, so no onset is given. A clear window, in which it stays under 1 just above the plasmon, is looked for only where the plasmon lies under 5 eV.", "At 633 nm, by axis, ε is −27 + 19i at 14° from c, −26 + 15i along b and −15 + 23i at 26° from a. Depending on the polarisation, the reflectance runs from 70 to 83%, a contrast of 13 points.", "The absorption of a small sphere of it in water has no strong, clear peak between 0.5 and 5 eV, but rises to 106 μm² per μm³ by 5 eV. The sphere's plasmon needs ε₁ near −3.5 and a small ε₂."]}, "run_times": {"this_property": ["r²SCAN single point with independent-particle optics (4 atoms, 784 k-points, 392-point k-mesh for the optics, 58 bands, k·p interpolation between the k-points): 55 s on 4 vCPUs (AMD EPYC)."]}}